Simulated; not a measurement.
{"formula": "CuNbO3", "space_group": "P2_1/c", "property": "vacancy", "of": {"defect": "O vacancy", "site": ["O", "4e", 0.0527, 0.0646, 0.8079], "charge": 0}, "method": {"name": "r²SCAN supercell, relaxed in a fixed cell", "program": "dft", "known_error": "In 25 pure metals the vacancy's energy was 0.3 eV from the measured one on average and up to 1.1 eV off, and O's in twelve oxides 0.8 eV and up to 1.9; no alloy or metallic compound was checked, and of magnetic compounds only two oxides, whose O vacancies were 0.3 and 0.9 eV too high."}, "notes": ["It is in a supercell of 80 atoms that repeats every 10.2 Å.", "In the compound the chemical potential of O is at most its element's, and wherever it is lower, the vacancy costs less by as much.", "Only the neutral defect was calculated, though in a crystal with a gap a charged one may cost less.", "An element's sites are numbered in the order in which the structure lists them.", "The remaining notes are on the crystal's structure and ground state.", "A real form can lie above another if it is made at high pressure or temperature. DFT can also misrank two forms, as r²SCAN puts rutile above anatase, and hcp Co above bcc.", "r²SCAN binds monovalent Cu in oxides too weakly against divalent Cu and the metal, by about 0.1 eV for each Cu atom in our test against measurement. So it makes Cu₂O unstable against CuO and Cu, though the real one is stable.", "r²SCAN puts Cu's and Ag's filled d levels too high, so such a compound's gap is typically 0.8 to 1.5 eV too narrow, and can close."], "caution": "The crystal's structure or ground state is in some doubt; see the notes after the results.", "values": {"formation_energy_with_its_atom_put_in_its_element_eV": 4.42, "element_as": "O₂ molecules", "change_of_net_moment_muB": 0.0}, "structure": {"cell": {"a": 5.65, "b": 5.115, "c": 7.685, "beta": 95.35}, "sites": [["Cu", "4e", 0.2403, 0.2303, 0.0025], ["Nb", "4e", 0.2584, 0.732, 0.2815], ["O", "4e", 0.0527, 0.0646, 0.8079], ["O", "4e", 0.247, 0.6215, 0.0056], ["O", "4e", 0.437, 0.0549, 0.1917]], "relaxed_in": "r²SCAN", "starting_structure": "a measured one from the Crystallography Open Database"}, "ground_state": {"method": "r²SCAN", "program": "dft", "energy_above_hull_meV_per_atom": 73, "magnetic_order": "none"}, "notes_on_the_results": {"notes": ["Of the sites that DFT relaxed, the cheapest is O1. With no atom moved, it would take 5.74 eV in a run without spin, and perhaps far less with spin.", "Relaxing moves the nearest atoms: 2 Nb by 0.22 to 0.41 Å outwards; 1 Cu by 0.26 Å inwards. The distances that shorten by 0.4 Å or more, to under 3.6 Å, are 3 Cu–Nb from 3.36 to 2.59 Å, 1 Cu–Cu from 3.85 to 2.37 Å, 1 Cu–Nb from 3.40 to 2.68 Å, 1 Cu–Cu from 3.59 to 2.40 Å, 1 Cu–Cu from 5.51 to 2.59 Å, 1 Cu–O from 2.86 to 2.17 Å and 7 more, which may include new bonds. Further out, 2 Cu move by 1.5 Å.", "The crystal's gap in r²SCAN is 0.83 eV, and the vacancy leaves no level deep in it, and no free electrons or holes. Its filled levels lie in the valence band or near it, so any electrons that it frees lie that low, which doesn't rule out a deep donor.", "A learned potential (PET-OMat) gave DFT its first guesses, and found no other low minimum by pushing the atoms around this vacancy. From the undistorted crystal, DFT reached the same energy. Also relaxed: another O1, at the same energy (its largest move is Cu's 1.52 Å and its shortest new contact is Cu–O at 2.16 Å); O2, 0.16 eV higher (its largest move is Cu's 1.39 Å and its shortest new contact is Cu–Cu at 2.33 Å); another O2, 0.16 eV higher (its largest move is Cu's 1.39 Å and its shortest new contact is Cu–Cu at 2.33 Å); O3, 0.44 eV higher; another O3 from its first guess, 0.44 eV higher; another O3 from a pushed guess, 0.47 eV higher.", "The remaining notes are on the crystal's structure and ground state.", "The crystal's relaxation began in space group Pc with 20 atoms in the primitive cell, and ended within 0.03 Å of the higher symmetry of space group P2_1/c.", "Another structure of this formula, a measured one (COD 1530352) in space group C2/m, lies 41 meV per atom below the crystal."]}, "run_times": {"this_property": ["The learned potential PET-OMat, relaxations of a supercell with a vacancy (79 atoms, 6 defect positions): 87 s on 16 vCPUs (Intel Xeon).", "r²SCAN relaxation in a fixed cell, 14 runs (16 k-points): from 67 s (80 atoms, 5 steps) to 3.3 min (79 atoms, 13 steps) on 16 vCPUs (AMD EPYC), summing to 34 min.", "r²SCAN single point, 35 runs: from 25 s (20 atoms, 192 k-points) to 2.8 min (79 atoms, 16 k-points, spin-polarised) on 16 vCPUs (AMD EPYC), summing to 52 min.", "r²SCAN single point (20 atoms, 64 k-points): 23 s on 4 vCPUs (AMD EPYC).", "Together these used 23 vCPU-hours.", "Its runs, timed or not, include those on the perfect crystal, but not any shared ones behind its element's energy."]}}